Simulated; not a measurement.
{"series": "The Ni adatom on Ni3Si (L12)", "what_changes": "the face", "about": "These values are gathered from the members' own records, and the series may have further members that aren't given here. A pair of members is compared in the methods that have both. The methods disagree on it if two put it in opposite orders, each by more than any stated margin, and it's otherwise too close to tell if one is within that margin. Signs are counted likewise. A percentage is null where the mean size is within the margin. Agreement between methods doesn't show that they're right.", "quantities": [{"quantity": "its migration barrier in the easiest direction, in eV", "methods_and_checks": ["Plane-wave DFT, on the structures of each member's meta-GGA, which began from a learned potential's search. PBEsol and RPBE are single points. A migration barrier is the highest saddle of the lowest route found on which the defect advances without end, over the lowest form that has the same atoms, which needn't lie on that route. The faces are bare and relaxed, and are ideal cuts unless a note says otherwise. A plane's energy here is the mean of an ideal cut's two sides, so a single face of another plane can be lower. This method missed its lab check. The main method differed from 11 measured barriers of a metal's own adatom, on faces of Al, Cu, Ir, Rh and W, by 22% on average (9 too high), and gave no value for 1 more. Our limit for passing is 20%. Vacancies, formation energies and compounds' faces are unchecked."], "members": [{"member": "(100)"}, {"member": "(110)"}, {"member": "(111)"}]}, {"quantity": "its activation energy in the easiest direction, with its effective formation from the bulk at the exact composition, in eV", "methods_and_checks": ["Plane-wave DFT, on the structures of each member's meta-GGA, which began from a learned potential's search. PBEsol and RPBE are single points. A migration barrier is the highest saddle of the lowest route found on which the defect advances without end, over the lowest form that has the same atoms, which needn't lie on that route. The faces are bare and relaxed, and are ideal cuts unless a note says otherwise. A plane's energy here is the mean of an ideal cut's two sides, so a single face of another plane can be lower. This method missed its lab check. The main method differed from 11 measured barriers of a metal's own adatom, on faces of Al, Cu, Ir, Rh and W, by 22% on average (9 too high), and gave no value for 1 more. Our limit for passing is 20%. Vacancies, formation energies and compounds' faces are unchecked."], "members": [{"member": "(100)"}, {"member": "(110)"}, {"member": "(111)"}]}]}